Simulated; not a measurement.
{"formula": "HgPuRuO6", "space_group": "C2/c", "property": "orbital make-up of the electronic states", "method": {"name": "r²SCAN+U (U = 1 eV on Pu), with Löwdin's projections of the states", "program": "dft", "known_error": "We haven't tested it with a U on an f shell, and without a U another choice of orbitals often changes a share by 10 to 60% of itself, and typically moves a centre by 0.1 eV, or by 0.3 for an early metal's d and 0.7 for a metal's p."}, "notes": ["The DFT code projects the states on free atoms' orbitals, made orthogonal by Löwdin's method, and our own script averages over energy, so counts and shares are approximate.", "A shell's centre is the mean energy of the middle 80% of its filled states, over all its element's atoms, and its marks are the means around their 10% and 90% points. Its count includes its share of the bonds, so a formally empty shell has one too.", "What a shell has below the lowest energy that is counted, as in the 2s bands of N, O and F, is left out, so its count can be short.", "Energies are from the valence-band top, and states are counted down to −12 eV, or −17 for Hg 5d. A shell may have gaps between its marks, so its centre is a mean and needn't be a level. Weight in a distant band can pull a mark far out, and the centre too.", "The U lowers the filled states of the shell that it acts on and raises the empty ones, so these figures depend on its size.", "In reality the 5f states of Pu are much changed by spin–orbit coupling and by correlation, which are left out, so their figures are only a rough guide.", "The shares of the highest filled and the lowest empty state are means over any states that are degenerate with them. Those within 0.3 eV can differ, since a flatter band nearby can outweigh that state.", "The rest of the states lies in shells that aren't named, such as most elements' outer s, or in no orbital, as between the atoms. Most metals' empty p shells aren't projected on, so their neighbours' counts and shares take in part of that weight.", "The d shell of Pu is wide enough to take in part of the neighbours' states, so its weight in the filled states can be too high.", "These states are calculated without spin–orbit coupling, which would split Hg 5d.", "The remaining notes are on the crystal's structure and ground state.", "The magnetic orders were compared without spin–orbit coupling, which is strong on Ru, and can change which is lowest.", "r²SCAN+U can choose the wrong magnetic order, or give one to a crystal that really has none."], "caution": "The crystal's structure or ground state is in some doubt; see the notes after the results.", "structure": {"cell": {"a": 5.588, "b": 9.274, "c": 9.709, "beta": 92.98}, "sites": [["Hg", "4a", 0, 0, 0], ["Pu", "4e", 0, 0.3606, 0.25], ["Ru", "4e", 0, 0.6961, 0.25], ["O", "8f", 0.1194, 0.4599, 0.6406], ["O", "8f", 0.1515, 0.1571, 0.6347], ["O", "8f", 0.1971, 0.2068, 0.1426]], "relaxed_in": "r²SCAN+U (U = 1 eV on Pu)", "starting_structure": "a calculated one from the Alexandria database"}, "values": {"filled_shells": {"Hg 5d": {"electrons_per_atom": 9.8, "centre_eV": -5.57, "lower_mark_eV": -6.8, "upper_mark_eV": -3.2}, "Pu 6d": {"electrons_per_atom": 1.5, "centre_eV": -4.2, "lower_mark_eV": -6.3, "upper_mark_eV": -1.8}, "Pu 5f": {"electrons_per_atom": 4.7, "centre_eV": -2.1, "lower_mark_eV": -3.9, "upper_mark_eV": -0.7}, "Ru 4d": {"electrons_per_atom": 5.6, "centre_eV": -4.23, "lower_mark_eV": -6.4, "upper_mark_eV": -0.5}, "O 2p": {"electrons_per_atom": 4.7, "centre_eV": -3.23, "lower_mark_eV": -6.0, "upper_mark_eV": -1.1}}, "shares_within_0.3_eV_of_the_valence_band_top_percent": {"O 2p": 55, "Ru 4d": 29, "Pu 5f": 8, "Hg 5d": 3, "Pu 6d": 1, "the rest": 4}, "shares_within_0.3_eV_of_the_conduction_band_bottom_percent": {"Ru 4d": 45, "O 2p": 26, "Pu 5f": 22, "Pu 6d": 2, "Hg 5d": 1, "the rest": 4}, "shares_of_the_highest_filled_state_percent": {"O 2p": 59, "Ru 4d": 29, "Pu 5f": 4, "Hg 5d": 4, "the rest": 4}, "shares_of_the_lowest_empty_state_percent": {"Ru 4d": 41, "O 2p": 24, "Pu 5f": 23, "Pu 6d": 1, "Hg 5d": 1, "the rest": 10}}, "ground_state": {"method": "r²SCAN+U", "program": "dft", "energy_above_hull_meV_per_atom": 132, "magnetic_order": "antiferromagnetic"}, "notes_on_the_results": {"notes": ["The remaining notes are on the crystal's structure and ground state.", "The crystal's relaxation began in space group P-31c with 18 atoms in the primitive cell, and didn't keep that symmetry.", "The ground state's moments on plutonium are the spins alone, without the orbital moments that spin–orbit coupling brings. The real moments on plutonium, and their order, may be quite different, or they may vanish.", "The electrons with a U may settle in several states, and this is the lowest that a search found in this cell.", "The ground state's band edges weren't searched for again with spin–orbit coupling, so its gap with that may be too wide.", "The crystal has moments on Ru, which has no U, and in our tests on such compounds the gap in r²SCAN+U was typically a third of HSE06's."]}, "run_times": {"this_property": ["r²SCAN+U single point with density of states (36 atoms, 72 k-points, 360-point k-mesh for the density of states, spin-polarised): 7.0 min on 16 vCPUs (Intel Xeon)."]}}